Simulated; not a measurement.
{"formula": "CrPaOsO6", "space_group": "P-31c", "property": "Mössbauer parameters", "of": {"nucleus": "189Os"}, "method": {"name": "r²SCAN", "program": "dft", "known_error": "These runs use the DFT code's usual PAW data, as the ground state did."}, "notes": ["The parameters are for atoms at rest. Velocities are for the γ ray of 36.2 keV. They are calculated without the U, on the structure and in the magnetic order that r²SCAN+U gave. The coupling is eQVzz, for the ground level's tabulated quadrupole moment Q of +860 mb (Stone, IAEA, INDC(NDS)-0833, 2021).", "The hyperfine field rests on the calculated magnetic order, leaves out its orbital and dipolar parts, which can be as large, and isn't given as a value. It has hardly been tested at this nucleus, and may be several times off.", "The isomer shift is against a source of ¹⁸⁹Ir, from the density at the nucleus by a straight line that is fitted to the measured shifts of 5 sites. So few sites, none of them in an alloy, make the known error itself unsure, and three of them are complex ions, which we calculated in salts of our own choice. We haven't compared this nucleus's calculated couplings with measured ones.", "Spin–orbit coupling is left out, which can move the gradients at and beside Pa and Os. In our tests it moved some heavy elements' by next to nothing, and Bi's in Bi₂Se₃ by over half.", "The gradients are those of the magnetic state, whose order, uneven filling of the orbitals or slight distortion can give a site a gradient or an asymmetry that the structure's symmetry forbids.", "The gradient at Os depends on how its open d shell is filled, which spin–orbit coupling, left out here, can change. In our tests on four salts of Fe with nearly degenerate d orbitals, the splittings were mostly 1.6 to 3 times too large.", "The remaining notes are on the crystal's structure and ground state.", "Few compounds of Pa have been made, so a missing competing phase is likelier than usual.", "The ground state's two gaps alone don't show whether spin–orbit coupling has inverted the bands.", "The magnetic orders were compared without spin–orbit coupling, which is strong on Os, and can change which is lowest.", "r²SCAN+U can choose the wrong magnetic order, or give one to a crystal that really has none."], "caution": "The crystal's structure or ground state is in some doubt; see the notes after the results.", "values": {"sites": {"Os": {"isomer_shift_mm_per_s": 1.14, "quadrupole_coupling_mm_per_s": 20.48, "Vzz_1e21_V_per_m2": 28.8, "asymmetry": 0.67, "Vzz_axis": "at 35° to its shortest bond (to O)", "contact_hyperfine_field_T": null}}}, "structure": {"cell": {"a": 5.276, "c": 8.639}, "sites": [["Cr", "2c", "1/3", "2/3", 0.25], ["Pa", "2d", "2/3", "1/3", 0.25], ["Os", "2b", 0, 0, 0], ["O", "12i", 0.0267, 0.3361, 0.1249]], "relaxed_in": "r²SCAN+U (U = 1 eV on Cr)", "starting_structure": "a calculated one from the Alexandria database"}, "ground_state": {"method": "r²SCAN+U", "program": "dft", "energy_above_hull_meV_per_atom": 212, "magnetic_order": "ferrimagnetic", "kind_of_order_is_decided_in_this_method": false}, "notes_on_the_results": {"notes": ["At Os the calculation gives a contact hyperfine field of +74.9 T, counted as positive along the crystal's net spin moment.", "By Löwdin's projections in the DFT code, Os's d orbitals hold 5.95 electrons, and dxy + dx²−y² − (dxz + dyz)/2 − dz² is +0.41, with z along the axis of Vzz. These counts move charge from anions to cations, so they compare only between sites with like neighbours, and to about 0.03 electron. A positive imbalance makes Vzz more positive, but uneven p orbitals, which aren't counted, often outweigh it.", "The remaining notes are on the crystal's structure and ground state.", "The magnetic order is undecided, since the states that were compared may fill their orbitals differently.", "In its magnetic order, a distortion strains the crystal by up to 0.8% and shifts atoms by up to 0.03 Å, which is averaged out in the structure that is given.", "The electrons with a U may settle in several states, and this is the lowest that a search found in this cell.", "The crystal has moments on Os, which has no U, and in our tests on such compounds so narrow a gap in r²SCAN+U was typically a seventh of HSE06's."]}, "run_times": {"this_property": ["r²SCAN single point with electric field gradients (18 atoms, 180 k-points, spin-polarised): 4.3 min on 4 vCPUs (Intel Xeon).", "r²SCAN single point (18 atoms, 48 k-points, spin-polarised): 48 s on 4 vCPUs (Intel Xeon).", "r²SCAN single point, 2 runs (18 atoms, 180 k-points, spin-polarised): 19 to 39 s each on 16 vCPUs.", "Together these used 36 vCPU-minutes."]}}